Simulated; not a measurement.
{"formula": "Fe2Co", "space_group": "C2/m", "property": "plasma frequency and Fermi velocity", "method": {"name": "r²SCAN", "program": "The DFT code and BoltzTraP2 26.3.1", "known_error": "In our tests on 28 metals, its plasma frequencies missed the measured ones by 13% in the median and were mostly too high, most of all in the magnets Fe and FeSn, at 1.7 and 2.6 times the measured."}, "notes": ["BoltzTraP2 interpolated the bands from 7676 irreducible k-points. The sums over the Fermi surface are at 300 K, without spin–orbit coupling. The plasma frequency is Drude's, unscreened. All electrons are taken to have one mean free path λ, which isn't calculated. Correlations that make electrons heavier are left out.", "These are the figures of the magnetic order that is given, and can change much with that order.", "The remaining notes are on the crystal's structure and ground state.", "r²SCAN puts the magnetic metals Cr, Fe and Co too low in energy beside many of their compounds, so one that has been made can seem unstable, most of all where that element is among its competing phases.", "r²SCAN can give a metal moments that are too large, or that the real one lacks, and can choose the wrong order."], "caution": "The crystal's structure or ground state is in some doubt; see the notes after the results.", "values": {"plasma_frequency_eV": 6.45, "rms_fermi_velocity_1e5_m_per_s": 7.25, "resistivity_times_mean_free_path_1e-16_ohm_m2": 10.2, "lowest_plasma_frequency_eV": 6.38, "highest_plasma_frequency_eV": 6.57, "resistivity_times_mean_free_path_along_best_axis_1e-16_ohm_m2": 10.0, "resistivity_times_mean_free_path_along_worst_axis_1e-16_ohm_m2": 10.7, "spin_polarisation_of_current_percent": 70}, "structure": {"cell": {"a": 8.969, "b": 2.834, "c": 5.709, "beta": 108.42}, "sites": [["Fe", "4i", 0.0012, 0, 0.2455], ["Fe", "4i", 0.3313, 0, 0.4124], ["Co", "4i", 0.3325, 0, 0.9175]], "relaxed_in": "r²SCAN", "starting_structure": "a calculated one from the Alexandria database"}, "ground_state": {"method": "r²SCAN", "program": "dft", "energy_above_hull_meV_per_atom": 32, "magnetic_order": "ferromagnetic"}, "notes_on_the_results": {"notes": ["The plasma frequency is 6.57 eV normal to the bc plane, 6.40 along c and 6.38 along b, with a root mean square of 6.45.", "The resistivity times λ is 10.7 × 10⁻¹⁶ Ω m² at 8° from c and 10.0 across that direction, with a harmonic mean of 10.2.", "The mean plasma frequency is 5.94 eV for the majority spin and 2.52 eV for the minority spin, which add in squares. In these sums the two spins have 0.13 and 0.22 states per eV and atom, with root-mean-square velocities of 10.9 and 3.58 × 10⁵ m/s. With one relaxation time, the current's spin polarisation is 70%, in favour of the majority spin.", "The remaining notes are on the crystal's structure and ground state.", "Another structure of this formula, one from Alexandria in space group Cmmm, lies 30 meV per atom below the crystal."]}, "run_times": {"this_property": ["r²SCAN single point with band energies, 25 runs (6 atoms, 1,152 k-points, spin-polarised): from 12 s (bands at 549 k-points) to 60 s (bands at 548 k-points) on 16 vCPUs, summing to 9.1 min.", "BoltzTraP2, band interpolation and Boltzmann transport, 3 runs (6 atoms, 12 bands): from 25 s (314 irreducible k-points) to 52 s (2,378 irreducible k-points) on 4 vCPUs (AMD EPYC), summing to 1.8 min.", "BoltzTraP2, band interpolation and Boltzmann transport (6 atoms, 12 bands, 7,676 irreducible k-points): 3.2 min on 32 vCPUs (AMD EPYC).", "Together these used 4.2 vCPU-hours."]}}